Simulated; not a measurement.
{"material": "amorphous Ti₆₁Sc₃₉ oxide", "family": "amorphous high-κ oxides", "design": {"base": "Ti", "second": "Sc", "second_percent": 39, "third": null, "third_percent": 0, "fourth": null, "fourth_percent": 0, "nitrogen": 0}, "nominal_atomic_percent": {"O": 64.35, "Sc": 13.9, "Ti": 21.75}, "method": "One cell of this glass, which learned potentials quenched from the melt and DFT then relaxed. One cell's values scatter about the glass's. Springs kept the hot anions from pairing. So fast a quench leaves more disorder than a real glass has, and the composition may really crystallise or unmix. VASP then calculated the cells in r²SCAN+rVV10 at one k-point, without spin. A cell counts as relaxed if no force is over 0.15 eV/Å. A learned potential proposes how the ions follow a strain or a field, and directions in which it slides are pinned. That can leave one cell's modulus a fifth too high. The moduli are Voigt's averages, an upper bound. Neighbours are counted within 1.32 times the cation's usual distance to its three nearest anions, and their means are over the cations. The mean bond length averages each kind of bond's median. The formation energy is from the elements' crystals and molecules, whose runs had their own cutoff and k-meshes, with no correction. The electrons' responses are plain r²SCAN's. The spectrum is of independent electrons on a finer mesh, with the empty bands raised by HSE06's shift. Tauc's line is fitted where α is 30,000 to 200,000 per cm, and no gap is given where it ends well below the cells' lowest transitions. The index is at 633 nm, from ε∞ in a finite field, with that spectrum's dispersion.", "check_against_measurements": {"summary": "Against measurements on dense films and bulk glasses of oxides and oxynitrides, this method's mean error, and its root-mean-square error in a change, were: density 1% low and 5% (45 cases); Young's modulus 18% low and 21% (29 cases); index 1% high and 3% (34 cases); dielectric constant κ 3% low and 37% (76 cases); Tauc gap 13% low and 23% (31 cases, and 1 with no value). Over amorphous materials of all sorts, they were 1% high and 2% for 50 bond lengths, and 1% high and 13% for 53 coordination numbers. No formation energy or thermal conductivity was compared.", "properties": {"density": {"bar": "met", "least_change_taken_as_resolved": "12%"}, "Young's modulus": {"bar": "missed, with an error in a change of 21% (23% among films), against a bar of 11% and 64% for predicting no change", "least_change_taken_as_resolved": "26%"}, "refractive index": {"bar": "missed, with an error in a change of 4.1% among films, against a bar of 3.5% and 19% for predicting no change", "least_change_taken_as_resolved": "7%"}, "dielectric constant κ": {"bar": "missed, with an error in a change of 37% (45% among films), against a bar of 15% and 90% for predicting no change", "least_change_taken_as_resolved": "57%"}, "Tauc gap": {"bar": "missed, with an error in a change of 23%, against a bar of 9% and 39% for predicting no change", "least_change_taken_as_resolved": "26%"}, "mean bond length": {"bar": "missed, with an error in a change of 2.7% among films, against a bar of 2% and 22% for predicting no change", "least_change_taken_as_resolved": "4%"}, "mean coordination number": {"bar": "missed, with an error in a change of 13% (15% among films), against a bar of 10% and 69% for predicting no change", "least_change_taken_as_resolved": "17%"}}}, "atoms_in_the_cell": {"O": 65, "Sc": 14, "Ti": 22}, "density_g_per_cm3": 3.881, "youngs_modulus_gpa": 128.316, "mean_coordination": 5.889, "mean_bond_length_angstrom": 2.016, "formation_energy_ev_per_atom": -3.486, "bulk_modulus_gpa": 97.11, "shear_modulus_gpa": 50.132, "failures": [], "structure_from_the_learned_potential": {"cubic_cell_side_angstrom": 10.517, "positions_angstrom": {"O": [[5.881, 8.229, 7.693], [0.416, 7.448, 3.774], [9.838, 7.301, 1.7], [2.942, 7.361, 6.762], [0.436, 10.108, 1.405], [3.675, 5.732, 1.335], [10.019, 3.24, 7.077], [3.659, 9.467, 5.291], [0.662, 8.502, 6.29], [6.055, 0.683, 4.91], [5.247, 2.299, 0.278], [1.405, 2.962, 5.53], [6.102, 3.306, 5.586], [1.739, 5.709, 4.826], [9.898, 0.437, 7.142], [5.548, 5.545, 2.937], [6.783, 7.172, 1.417], [8.309, 6.657, 3.661], [0.121, 8.644, 8.758], [3.786, 1.771, 5.606], [4.563, 2.822, 7.709], [3.514, 7.058, 3.496], [8.904, 1.987, 4.929], [4.924, 10.059, 9.959], [8.68, 9.676, 2.669], [2.595, 4.339, 7.112], [8.609, 7.447, 7.321], [3.374, 3.942, 10.302], [9.095, 4.722, 1.946], [5.087, 5.716, 8.221], [2.782, 0.401, 0.391], [1.734, 0.702, 6.565], [3.911, 4.417, 4.715], [7.907, 4.915, 7.619], [6.067, 8.175, 3.69], [1.265, 5.175, 2.38], [9.988, 0.969, 9.642], [7.421, 0.773, 10.174], [2.637, 9.16, 8.712], [0.455, 5.864, 7.483], [9.764, 4.818, 4.882], [1.961, 9.431, 3.428], [9.506, 6.193, 9.843], [6.363, 0.331, 2.366], [2.425, 6.406, 9.235], [8.598, 1.839, 1.781], [6.157, 6.074, 5.846], [2.281, 1.78, 8.696], [4.892, 0.362, 7.617], [2.063, 8.071, 0.92], [3.561, 0.958, 3.314], [3.369, 3.511, 2.424], [7.415, 1.904, 7.371], [4.654, 7.523, 10.37], [0.818, 0.957, 4.171], [8.525, 9.541, 5.281], [0.512, 4.115, 10.295], [7.211, 6.957, 9.4], [8.483, 3.66, 10.147], [6.095, 3.042, 2.442], [8.091, 9.633, 8.294], [5.837, 4.972, 0.123], [8.369, 8.801, 0.208], [4.357, 8.975, 1.835], [0.893, 2.567, 1.61]], "Sc": [[4.681, 4.619, 6.585], [7.724, 5.536, 0.334], [6.441, 8.899, 9.601], [9.151, 0.077, 0.813], [8.15, 3.593, 6.12], [1.809, 0.864, 2.132], [1.051, 0.14, 8.524], [4.152, 9.006, 7.258], [2.106, 7.851, 4.889], [4.154, 1.379, 9.413], [7.917, 0.454, 4.035], [9.759, 4.546, 8.661], [4.697, 2.706, 3.977], [4.941, 9.869, 3.544]], "Ti": [[9.433, 9.057, 6.663], [5.712, 1.587, 6.563], [8.258, 7.996, 2.208], [2.527, 0.404, 4.872], [9.077, 7.79, 9.248], [4.87, 3.942, 1.236], [6.522, 6.497, 4.112], [3.025, 5.31, 3.382], [1.568, 7.405, 7.952], [4.85, 7.185, 1.853], [2.714, 2.511, 7.051], [4.048, 5.803, 9.736], [0.023, 1.673, 5.715], [0.881, 8.486, 2.168], [3.369, 9.192, 0.112], [1.878, 4.057, 0.955], [8.433, 0.865, 8.563], [10.154, 5.832, 3.37], [9.621, 3.294, 1.015], [0.885, 4.699, 6.062], [6.698, 1.658, 1.268], [6.884, 6.569, 7.587]]}}, "structure_relaxed_by_dft": {"cubic_cell_side_angstrom": 10.522, "positions_angstrom": {"O": [[5.887, 8.23, 7.687], [0.443, 7.431, 3.775], [9.861, 7.305, 1.691], [2.95, 7.373, 6.773], [0.427, 10.115, 1.436], [3.635, 5.72, 1.307], [10.012, 3.233, 7.078], [3.646, 9.473, 5.291], [0.661, 8.525, 6.296], [6.046, 0.688, 4.904], [5.271, 2.303, 0.264], [1.406, 2.976, 5.554], [6.106, 3.288, 5.6], [1.821, 5.727, 4.879], [9.901, 0.435, 7.162], [5.471, 5.545, 2.94], [6.773, 7.153, 1.456], [8.305, 6.666, 3.642], [0.124, 8.646, 8.768], [3.781, 1.762, 5.62], [4.574, 2.809, 7.717], [3.48, 7.078, 3.453], [8.9, 1.991, 4.944], [4.926, 10.067, 9.971], [8.653, 9.677, 2.665], [2.62, 4.341, 7.132], [8.616, 7.451, 7.314], [3.379, 3.93, 10.293], [9.096, 4.726, 1.936], [5.096, 5.72, 8.22], [2.764, 0.391, 0.377], [1.719, 0.708, 6.562], [3.928, 4.391, 4.732], [7.917, 4.914, 7.641], [6.006, 8.162, 3.732], [1.277, 5.157, 2.426], [9.996, 0.966, 9.653], [7.426, 0.743, 10.175], [2.635, 9.175, 8.707], [0.465, 5.873, 7.497], [9.821, 4.839, 4.877], [1.95, 9.456, 3.449], [9.487, 6.192, 9.845], [6.36, 0.335, 2.374], [2.426, 6.425, 9.244], [8.601, 1.838, 1.766], [6.205, 6.039, 5.83], [2.29, 1.772, 8.69], [4.897, 0.352, 7.633], [2.071, 8.089, 0.931], [3.558, 0.965, 3.317], [3.391, 3.513, 2.426], [7.416, 1.892, 7.374], [4.651, 7.516, 10.373], [0.823, 0.997, 4.169], [8.528, 9.564, 5.282], [0.513, 4.154, 10.302], [7.211, 6.978, 9.401], [8.493, 3.663, 10.151], [6.098, 3.042, 2.434], [8.101, 9.627, 8.303], [5.826, 4.996, 0.137], [8.368, 8.791, 0.215], [4.362, 8.984, 1.83], [0.907, 2.576, 1.575]], "Sc": [[4.698, 4.602, 6.596], [7.72, 5.533, 0.315], [6.448, 8.921, 9.579], [9.156, 0.071, 0.809], [8.134, 3.586, 6.129], [1.807, 0.875, 2.133], [1.053, 0.14, 8.529], [4.148, 9.012, 7.253], [2.119, 7.859, 4.902], [4.161, 1.383, 9.418], [7.91, 0.465, 4.042], [9.774, 4.547, 8.655], [4.702, 2.69, 3.975], [4.921, 9.871, 3.546]], "Ti": [[9.439, 9.062, 6.665], [5.714, 1.573, 6.572], [8.271, 8.001, 2.174], [2.507, 0.407, 4.87], [9.08, 7.795, 9.253], [4.868, 3.928, 1.225], [6.512, 6.495, 4.087], [3.05, 5.308, 3.397], [1.574, 7.418, 7.974], [4.818, 7.179, 1.836], [2.716, 2.508, 7.049], [4.049, 5.794, 9.73], [0.019, 1.69, 5.74], [0.887, 8.487, 2.179], [3.378, 9.197, 0.108], [1.891, 4.094, 0.947], [8.438, 0.86, 8.567], [10.139, 5.836, 3.355], [9.644, 3.299, 1.011], [0.931, 4.725, 6.073], [6.709, 1.653, 1.269], [6.899, 6.574, 7.582]]}}, "run_times": ["melt and quench on the learned potential PET-MAD-S 1.6 (with VASP's single points, to correct its pressure), 6 runs (101 atoms): 3,259 to 14,993 s each on 4 vCPUs (AMD EPYC, Intel Xeon).", "r²SCAN+rVV10 relaxation in VASP, 6 runs (101 atoms): 520 to 1,389 s each on 16 vCPUs (AMD EPYC, Intel Xeon).", "r²SCAN response to a field in VASP, 4 runs (101 atoms): 1,087 to 2,638 s each on 16 vCPUs (AMD EPYC, Intel Xeon).", "r²SCAN+rVV10 force constants in VASP, 4 runs (101 atoms): 534 to 1,621 s each on 16 vCPUs (AMD EPYC, Intel Xeon).", "r²SCAN+rVV10 elastic constants in VASP, 6 runs (101 atoms): 1,358 to 3,531 s each on 16 vCPUs (AMD EPYC, Intel Xeon).", "HSE06 levels in VASP, 4 runs (101 atoms): 304 to 532 s each on 16 vCPUs (AMD EPYC, Intel Xeon).", "r²SCAN optical spectrum in VASP, 4 runs (101 atoms): 606 to 1,272 s each on 16 vCPUs (AMD EPYC, Intel Xeon)."]}